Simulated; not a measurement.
{"formula": "GdCrIrO6", "space_group": "P-31c", "property": "Mössbauer parameters", "of": {"nucleus": "155Gd"}, "method": {"name": "r²SCAN", "program": "dft", "known_error": "In our tests its isomer shifts missed 17 measured ones by 0.02 mm/s on average, of a range of 0.7."}, "notes": ["The parameters are for atoms at rest. Velocities are for the γ ray of 86.5 keV. They are calculated without the U, on the structure and in the magnetic order that r²SCAN+U gave. The coupling is eQVzz, for the ground level's tabulated quadrupole moment Q of +1270 mb (Stone, IAEA, INDC(NDS)-0833, 2021).", "The isomer shift is against a source in SmPd₃, from the density at the nucleus by a straight line that is fitted to the measured shifts of 17 sites. Thirteen of those sites are in closely related silicides, and none is in an oxide. In our tests on three metals, Vzz was 0.4 to 1.6 times the measured one.", "Spin–orbit coupling is left out, which can move the gradients at and beside Gd and Ir. In our tests it moved some heavy elements' by next to nothing, and Bi's in Bi₂Se₃ by over half.", "The gradients are those of the magnetic state, whose order, uneven filling of the orbitals or slight distortion can give a site a gradient or an asymmetry that the structure's symmetry forbids.", "The remaining notes are on the crystal's structure and ground state.", "The magnetic orders were compared without spin–orbit coupling, which is strong on Ir, and can change which is lowest.", "r²SCAN+U can choose the wrong magnetic order, or give one to a crystal that really has none."], "caution": "The crystal's structure or ground state is in some doubt; see the notes after the results.", "values": {"sites": {"Gd": {"isomer_shift_mm_per_s": 0.53, "quadrupole_coupling_mm_per_s": -2.3, "Vzz_1e21_V_per_m2": -5.24, "asymmetry": 0, "Vzz_axis": "along c"}}}, "structure": {"cell": {"a": 5.102, "c": 9.819}, "sites": [["Gd", "2b", 0, 0, 0], ["Cr", "2c", "1/3", "2/3", 0.25], ["Ir", "2d", "2/3", "1/3", 0.25], ["O", "12i", 0.0022, 0.3654, 0.6419]], "relaxed_in": "r²SCAN+U (U = 1 eV on Cr)", "starting_structure": "a calculated one from the Open Quantum Materials Database"}, "ground_state": {"method": "r²SCAN+U", "program": "dft", "energy_above_hull_meV_per_atom": 51, "magnetic_order": "ferrimagnetic"}, "notes_on_the_results": {"notes": ["No hyperfine field is given, since in our tests at Eu and Gd its contact part was 3 to 8 times the whole measured field.", "The remaining notes are on the crystal's structure and ground state.", "The electrons with a U may settle in several states, and this is the lowest that a search found in this cell.", "The crystal has moments on Ir, which has no U, and in our tests on such compounds so narrow a gap in r²SCAN+U was typically a seventh of HSE06's."]}, "run_times": {"this_property": ["r²SCAN single point (18 atoms, 48 k-points, spin-polarised): 77 s on 4 vCPUs (Intel Xeon).", "r²SCAN single point, 2 runs (18 atoms, spin-polarised): 49 s (256 k-points) and 80 s (500 k-points) on 16 vCPUs (Intel Xeon).", "r²SCAN single point with electric field gradients, 2 runs (18 atoms, spin-polarised): 27 s (500 k-points) and 4.1 min (1,183 k-points) on 16 vCPUs.", "Together these used 1.9 vCPU-hours."]}}